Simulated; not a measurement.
{"formula": "IrBiP", "space_group": "P2_1/c", "property": "refractive index and optical absorption", "method": {"name": "r²SCAN with spin–orbit coupling, by independent particles, with the shift that would give HSE06's gap without the coupling, and without excitons, local fields or phonons", "program": "dft", "known_error": "In our tests it missed 15 measured gaps of compounds of Tl, Pb or Bi by 0.4 eV on average, mostly too low, and eight refractive indices were 4% too high."}, "notes": ["Each transition is smeared by 0.1 eV, which limits how well an onset is placed.", "The onsets share the error of HSE06's gap. In our tests on nine compounds of Pd, Pt or Ir without moments, none an oxide, fluoride or chloride, HSE06 missed the measured gap by 0.3 eV on average, either way.", "The remaining notes are on the crystal's structure and ground state.", "Without spin–orbit coupling, the gap in r²SCAN of a compound of Pb, Bi or Po can be far wider than the real one, as it is in PbTe and Bi₂Te₃."], "structure": {"cell": {"a": 6.415, "b": 6.31, "c": 6.387, "beta": 112.63}, "sites": [["Ir", "4e", 0.1953, 0.0253, 0.2001], ["Bi", "4e", 0.3444, 0.6243, 0.1426], ["P", "4e", 0.1435, 0.14, 0.8321]], "relaxed_in": "r²SCAN", "starting_structure": "a calculated one from the Open Quantum Materials Database"}, "values": {"refractive_index_at_long_wavelengths": 5.13, "electronic_permittivity": 26.4, "refractive_index_at_589_nm": 4.68, "refractive_index_at_589_nm_by_polarisation": {"along b": 4.38, "at 51° from a": 4.6, "at 28° from c": 5.08}, "birefringence_at_long_wavelengths": 0.705, "birefringence_at_589_nm": 0.698, "abbe_number": null, "onset_of_direct_absorption_at_1_per_μm_eV": 0.54, "onset_above_band_gap_eV": 0.08, "onset_of_direct_absorption_at_10_per_μm_eV": 1.09, "direct_absorption_at_589_nm_per_μm": 43, "efficiency_of_an_ideal_solar_cell_0.5_μm_thick_by_direct_absorption_percent": 12.2}, "ground_state": {"method": "r²SCAN", "program": "dft", "energy_above_hull_meV_per_atom": 9, "magnetic_order": "none"}, "notes_on_the_results": {"notes": ["Every transition is moved up by 0.22 eV, which without the coupling would make the least direct gap 0.63 eV, as in HSE06. The coupling narrows r²SCAN's least direct gap by 0.09 eV, to 0.32 eV, which the shift makes 0.54 eV. It widens r²SCAN's band gap by 0.03 eV, and the same change turns the 0.43 eV in HSE06 into 0.46 eV.", "The polarisations' onsets lie close together: their spread, from where one reaches 1 per μm to where all do, is 0.03 eV.", "Up to 8 eV, the mean ε₂, smoothed, has a peak of 23 at 3.6 eV.", "Light of 589 nm lies above the direct gap, so the index there is the real part of a complex one, which we haven't tested and which can change fast with the wavelength. The mean index doesn't rise from 656 nm to 486, where it is 4.75 and 4.40, so it has no Abbe number.", "Sunlight (AM1.5G) offers 66.8 mA/cm² above the band gap of 0.46 eV, of which a film 500 nm thick on a mirror, with no reflection at its front, absorbs 64.4 by direct transitions. With only the radiative loss of a perfect absorber with that gap, a film's efficiency would be 12.2%.", "Without the coupling, by the same functional and shift, absorption would reach 1 per μm at 0.67 eV, which is 0.24 eV above its band gap of 0.43 eV; the spread between polarisations would be 0.18 eV; at 589 nm the absorption would be 43 per μm and the index 4.77; a film's efficiency would be 10.1%."]}, "run_times": {"this_property": ["r²SCAN single point (12 atoms, 40 k-points): 9 s on 4 vCPUs (AMD EPYC).", "HSE06 single point with band energies, 3 runs (12 atoms, 72 k-points): from 47 s (bands at 7 k-points) to 58 s (bands at 15 k-points) on 16 vCPUs (AMD EPYC), summing to 2.7 min.", "r²SCAN+SOC single point with band energies (12 atoms, 72 k-points, with a search for the band edges over many further k-points): 23 s on 16 vCPUs (AMD EPYC).", "r²SCAN+SOC ground state and band symmetries (12 atoms, 4×4×4 k-mesh): 65 s on 16 vCPUs (AMD EPYC).", "r²SCAN+SOC single point with independent-particle optics (12 atoms, 162 k-points, 1,296-point k-mesh for the optics, 134 empty bands): 25 min on 32 vCPUs (AMD EPYC).", "r²SCAN single point with independent-particle optics (12 atoms, 162 k-points, 1,296-point k-mesh for the optics, 67 empty bands): 2.6 min on 16 vCPUs (AMD EPYC).", "r²SCAN single point with independent-particle optics (12 atoms, 150 k-points, 67 empty bands): 16 min on 4 vCPUs (AMD EPYC).", "Together these used 16 vCPU-hours."]}}